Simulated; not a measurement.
{"material": "amorphous SiO₂/largely crystalline HfO₂ with an oxide layer of 50% Ce and 50% Li", "family": "dipole layers between amorphous silica and largely crystalline hafnia", "design": {"dopant": "Li", "codopant": "Ce", "share": 50}, "added_cations_1e14_per_cm2": {"Ce": 3.63, "Li": 3.63}, "method": "Learned potentials made this structure. NEP89 quenched the two films, and PET-MAD relaxed them, and then, with every mass set to 25 u, melted the middle of the stack at 5000 K, held it at 3200 K for 4.5 ps, cooled it to 1400 K in 9 ps and then to 100 K, and relaxed it. r²SCAN at 500 eV (PAW, Γ point, dipole correction) then relaxed it for up to 12 steps, towards 0.12 eV/Å. Atoms tagged 0 stayed where the potentials put them, and those tagged 2 moved as one body. The undoped stacks' and crystalline oxides' values were calculated beforehand in the DFT code, with the same PAW files. A threshold shift is the vacuum step of a blank, which is the same stack with a layer of HfO₂, less this stack's.", "check_against_measurements": "This method missed its check: for six elements, differences between mean shifts were 0.32 V off, where 0.25 was allowed and predicting no change gives 0.44. That supports a large change's direction, and not its size. The other quantities are unchecked. No measured shift was compared for Ce. No measured shift was compared for Li.", "limits": "There is no silicon channel, gate metal or fixed charge, and the layer was put at the interface by hand. The potentials have no explicit long-range electrostatics. PET-MAD's energies favour large dipoles more than r²SCAN's do, so it probably exaggerates differences between layers. The slab's free faces can set its gap. The melt's height is fixed by an assumed volume for each oxide, which the added thickness mostly repeats.", "note": "This is one small glass. Its step scatters from glass to glass by 0.6 to 1.2 V, depending on the layer, so only the mean of many is a prediction. A state's shares are as the DFT code divides it among the atoms, and another division would give other shares.", "zero_of_the_shifts": "The blank only adds HfO₂ to HfO₂, which should shift nothing, yet its vacuum step lies 0.26 ± 0.05 V from that of the stack with no layer, for an unknown cause. So the zero of these shifts is unsure by about that much, and those from the blank were mostly more negative than the measured ones.", "threshold_shift_of_all_cells_V": {"mean": -0.729, "standard_error": 0.064, "cells": 121, "mean_from_the_stack_with_no_layer": -0.467}, "r2SCAN": {"vacuum_step_hafnia_less_silica_eV": -0.326, "slab_gap_eV": 1.514, "highest_filled_state_shares": {"Si": 0.0, "O": 0.95, "Hf": 0.05, "Ce": 0.0, "Li": 0.0}, "lowest_empty_state_shares": {"Si": 0.0, "O": 0.04, "Hf": 0.0, "Ce": 0.96, "Li": 0.0}, "threshold_shift_V": -1.591, "largest_force_left_eV_per_angstrom": 0.07, "dopants": {"Ce": {"effective_coordination_number": 4.78, "oxygen_bond_angstrom": 2.241, "share_of_its_oxygens_on_Si": 0.22, "share_of_its_oxygens_on_Hf": 0.72}, "Li": {"effective_coordination_number": 2.85, "oxygen_bond_angstrom": 1.979, "share_of_its_oxygens_on_Si": 0.54, "share_of_its_oxygens_on_Hf": 0.54}}, "Si_O_Si_bridges": 44, "oxygens_on_one_Si": 9, "O_O_bonds": 0}, "structure_from_the_learned_potentials": {"cell_angstrom": [10.5, 10.5, 28.0], "elements": "Si Si O O Si O Si O O O O O Si O O O Si O O O O Si O O Si O O O O O Si O O O O O O Si O O Si O O O Si O O O O O O Si O Si O O O Si O Si Si O Si Si Si Si Si O Si O Si O O O O Hf O Hf O O Hf O O Hf Hf Hf O Hf Hf O Hf O O O O O O O O Hf Hf O O O Hf Hf O Hf O O O O O Hf O O Hf Hf O O O Hf O O O O O Hf O O O Hf Hf O O O O Hf Hf Hf O O O O O O Ce O Li Li O O O O O Li Ce Li O Ce O Ce", "tags": "111011001010100101001111001110011000111011100111001000000111101000000110222122221111121121111222212122212212221121122211112111211122212211212121111111111111111111", "positions_angstrom": [[9.079, 6.976, 11.382], [0.255, 4.324, 11.556], [9.409, 7.642, 9.903], [8.092, 8.083, 7.616], [0.212, 2.826, 8.953], [4.899, 8.162, 12.392], [3.524, 4.917, 7.641], [3.116, 3.634, 6.697], [3.096, 8.677, 10.49], [4.098, 6.416, 5.15], [4.032, 3.379, 11.216], [0.769, 2.7, 5.72], [9.598, 9.12, 13.55], [2.774, 8.664, 6.12], [2.64, 6.227, 7.282], [7.682, 1.305, 9.484], [5.498, 5.743, 5.782], [0.435, 4.131, 9.914], [1.29, 6.825, 5.194], [4.812, 10.078, 5.714], [5.556, 9.586, 9.866], [4.263, 4.808, 10.451], [8.859, 8.229, 12.375], [3.661, 9.569, 14.258], [6.309, 0.128, 5.908], [5.06, 5.32, 7.288], [5.777, 8.185, 14.962], [3.786, 6.1, 11.256], [3.307, 4.622, 9.174], [6.863, 2.955, 7.351], [2.055, 2.389, 6.677], [5.189, 2.116, 9.139], [2.356, 7.638, 12.808], [10.346, 6.828, 7.535], [1.585, 2.335, 8.235], [8.13, 5.674, 8.629], [0.475, 9.849, 12.993], [6.722, 1.126, 12.774], [5.661, 1.559, 11.692], [6.619, 6.899, 5.726], [8.628, 2.138, 10.681], [10.066, 1.719, 9.95], [7.704, 6.139, 11.185], [3.594, 10.123, 8.149], [2.75, 7.057, 5.889], [7.944, 3.598, 10.298], [5.786, 4.984, 9.951], [6.129, 10.276, 13.499], [6.418, 1.572, 5.148], [9.166, 7.465, 5.294], [8.168, 1.148, 11.956], [3.431, 10.082, 6.542], [10.021, 4.987, 5.783], [7.791, 7.989, 6.008], [2.642, 0.963, 6.178], [6.151, 4.342, 5.174], [6.517, 0.387, 7.493], [3.523, 7.63, 11.712], [3.451, 0.717, 10.532], [4.031, 9.83, 9.704], [4.547, 1.934, 10.627], [9.66, 3.036, 7.704], [7.391, 5.076, 9.994], [9.029, 7.041, 8.455], [10.364, 6.546, 5.924], [6.956, 3.012, 5.718], [6.589, 1.735, 8.378], [8.534, 3.008, 5.321], [9.867, 3.431, 6.129], [9.683, 3.14, 12.022], [5.118, 8.978, 13.76], [7.341, 9.453, 5.455], [6.155, 7.422, 22.845], [8.547, 9.171, 20.838], [3.347, 0.421, 22.793], [8.604, 1.993, 18.454], [5.826, 2.172, 21.034], [9.964, 0.418, 21.323], [6.154, 0.422, 22.846], [3.298, 9.172, 20.836], [3.81, 9.342, 18.595], [2.001, 7.466, 15.912], [7.148, 5.15, 17.387], [4.953, 2.172, 18.419], [2.764, 3.566, 13.94], [7.299, 9.171, 22.423], [9.867, 7.374, 19.192], [8.555, 5.713, 18.659], [4.713, 7.422, 21.319], [0.932, 2.605, 14.68], [6.439, 6.998, 16.566], [7.68, 8.687, 16.626], [10.218, 7.994, 14.556], [5.826, 5.671, 21.033], [3.297, 2.173, 20.836], [0.905, 0.418, 22.849], [3.297, 5.675, 20.836], [6.772, 2.763, 18.544], [8.595, 3.922, 22.797], [3.496, 0.618, 15.755], [2.05, 5.669, 22.424], [6.154, 3.923, 22.847], [0.575, 9.17, 21.036], [3.434, 1.763, 14.158], [7.3, 5.671, 22.424], [2.05, 2.169, 22.424], [4.636, 4.313, 14.424], [7.299, 2.17, 22.424], [0.905, 3.92, 22.852], [3.346, 3.921, 22.792], [7.287, 7.367, 18.616], [4.426, 7.52, 19.179], [8.547, 2.172, 20.839], [0.73, 7.452, 17.46], [1.579, 10.338, 15.715], [3.347, 7.422, 22.795], [9.963, 7.419, 21.324], [4.714, 3.922, 21.319], [4.835, 0.391, 19.294], [5.097, 1.931, 16.432], [9.228, 3.991, 15.135], [3.648, 5.743, 18.62], [0.575, 5.669, 21.037], [7.105, 5.883, 15.028], [8.73, 10.266, 14.314], [10.084, 9.171, 17.256], [0.574, 2.17, 21.039], [1.684, 8.683, 14.387], [4.33, 3.946, 19.11], [10.457, 2.021, 17.26], [0.907, 7.419, 22.848], [2.052, 9.168, 22.423], [9.963, 3.919, 21.324], [9.884, 0.389, 19.183], [8.596, 7.422, 22.798], [8.596, 0.42, 22.796], [1.614, 4.172, 12.39], [8.509, 9.02, 18.594], [4.714, 0.423, 21.321], [0.872, 0.25, 17.632], [5.825, 9.172, 21.033], [7.462, 0.191, 18.252], [8.547, 5.673, 20.839], [9.495, 3.896, 18.983], [2.221, 4.601, 15.573], [10.194, 5.866, 11.788], [0.473, 4.06, 16.569], [1.887, 8.998, 18.35], [7.18, 9.752, 9.18], [1.697, 10.242, 11.528], [2.791, 1.052, 17.699], [1.766, 5.79, 18.147], [4.66, 9.727, 16.83], [9.789, 6.047, 16.956], [7.016, 2.173, 13.97], [9.047, 6.142, 15.034], [9.505, 2.096, 14.196], [3.374, 6.103, 15.535], [8.092, 1.816, 16.354], [6.422, 3.93, 15.459], [4.632, 6.12, 16.915], [6.987, 0.042, 16.006]]}, "structure_after_r2SCAN": {"cell_angstrom": [10.5, 10.5, 28.0], "elements": "Si Si O O Si O Si O O O O O Si O O O Si O O O O Si O O Si O O O O O Si O O O O O O Si O O Si O O O Si O O O O O O Si O Si O O O Si O Si Si O Si Si Si Si Si O Si O Si O O O O Hf O Hf O O Hf O O Hf Hf Hf O Hf Hf O Hf O O O O O O O O Hf Hf O O O Hf Hf O Hf O O O O O Hf O O Hf Hf O O O Hf O O O O O Hf O O O Hf Hf O O O O Hf Hf Hf O O O O O O Ce O Li Li O O O O O Li Ce Li O Ce O Ce", "tags": "111011001010100101001111001110011000111011100111001000000111101000000110222122221111121121111222212122212212221121122211112111211122212211212121111111111111111111", "positions_angstrom": [[9.119, 6.944, 11.371], [0.341, 4.325, 11.514], [9.436, 7.624, 9.896], [8.092, 8.083, 7.616], [0.227, 2.844, 8.932], [5.12, 8.134, 12.248], [3.524, 4.917, 7.641], [3.116, 3.634, 6.697], [3.264, 8.582, 10.372], [4.098, 6.416, 5.15], [4.081, 3.312, 11.242], [0.769, 2.7, 5.72], [9.821, 9.074, 13.451], [2.774, 8.664, 6.12], [2.64, 6.227, 7.282], [7.732, 1.324, 9.434], [5.498, 5.743, 5.782], [0.456, 4.156, 9.864], [1.29, 6.825, 5.194], [4.812, 10.078, 5.714], [5.678, 9.609, 9.774], [4.334, 4.727, 10.431], [8.952, 8.205, 12.358], [3.943, 9.534, 14.122], [6.309, 0.128, 5.908], [5.06, 5.32, 7.288], [6.041, 8.064, 14.797], [3.945, 6.038, 11.236], [3.349, 4.581, 9.174], [6.863, 2.955, 7.351], [2.055, 2.389, 6.677], [5.203, 2.096, 9.154], [2.561, 7.629, 12.7], [10.346, 6.828, 7.535], [1.585, 2.335, 8.235], [8.13, 5.674, 8.629], [0.664, 9.805, 12.833], [6.917, 1.09, 12.707], [5.81, 1.564, 11.682], [6.619, 6.899, 5.726], [8.71, 2.113, 10.627], [10.134, 1.696, 9.902], [7.737, 6.114, 11.18], [3.594, 10.123, 8.149], [2.75, 7.057, 5.889], [8.046, 3.588, 10.302], [5.851, 4.856, 9.922], [6.381, 10.22, 13.418], [6.418, 1.572, 5.148], [9.166, 7.465, 5.294], [8.324, 1.068, 11.857], [3.431, 10.082, 6.542], [10.021, 4.987, 5.783], [7.791, 7.989, 6.008], [2.642, 0.963, 6.178], [6.151, 4.342, 5.174], [6.517, 0.387, 7.493], [3.725, 7.588, 11.617], [3.566, 0.633, 10.572], [4.145, 9.796, 9.656], [4.635, 1.868, 10.664], [9.66, 3.036, 7.704], [7.442, 5.04, 9.993], [9.029, 7.041, 8.455], [10.364, 6.546, 5.924], [6.956, 3.012, 5.718], [6.589, 1.735, 8.378], [8.534, 3.008, 5.321], [9.867, 3.431, 6.129], [9.805, 3.116, 11.977], [5.38, 8.906, 13.638], [7.341, 9.453, 5.455], [6.629, 7.396, 22.625], [9.022, 9.144, 20.618], [3.822, 0.395, 22.572], [9.034, 1.966, 18.274], [6.3, 2.145, 20.814], [10.438, 0.391, 21.103], [6.629, 0.396, 22.625], [3.772, 9.146, 20.616], [4.213, 9.321, 18.405], [2.35, 7.437, 15.704], [7.555, 5.122, 17.181], [5.367, 2.145, 18.252], [3.066, 3.546, 13.7], [7.773, 9.144, 22.202], [10.296, 7.335, 18.985], [8.977, 5.673, 18.447], [5.187, 7.395, 21.098], [1.276, 2.59, 14.524], [6.821, 6.962, 16.402], [8.022, 8.667, 16.443], [10.486, 7.956, 14.428], [6.3, 5.644, 20.813], [3.771, 2.146, 20.616], [1.38, 0.392, 22.628], [3.771, 5.648, 20.616], [7.193, 2.717, 18.304], [9.07, 3.896, 22.577], [3.84, 0.606, 15.576], [2.525, 5.642, 22.203], [6.629, 3.896, 22.627], [1.05, 9.144, 20.815], [3.76, 1.761, 13.988], [7.774, 5.644, 22.204], [2.525, 2.143, 22.203], [4.955, 4.311, 14.138], [7.774, 2.144, 22.204], [1.379, 3.893, 22.631], [3.82, 3.895, 22.571], [7.716, 7.325, 18.43], [4.878, 7.498, 18.922], [9.021, 2.146, 20.619], [1.148, 7.408, 17.302], [1.906, 10.371, 15.522], [3.821, 7.395, 22.574], [10.437, 7.393, 21.104], [5.188, 3.896, 21.099], [5.293, 0.346, 19.072], [5.438, 1.929, 16.26], [9.587, 3.955, 15.005], [4.078, 5.712, 18.421], [1.049, 5.643, 20.816], [7.481, 5.873, 14.837], [9.0, 10.249, 14.219], [10.486, 9.125, 17.057], [1.049, 2.143, 20.818], [1.936, 8.696, 14.254], [4.78, 3.933, 18.893], [10.863, 1.988, 17.066], [1.381, 7.393, 22.628], [2.526, 9.142, 22.202], [10.437, 3.892, 21.104], [10.324, 0.358, 18.984], [9.07, 7.395, 22.578], [9.07, 0.394, 22.576], [1.738, 4.197, 12.277], [8.928, 8.979, 18.398], [5.189, 0.396, 21.1], [1.265, 0.209, 17.457], [6.3, 9.146, 20.812], [7.904, 0.164, 18.093], [9.021, 5.647, 20.618], [9.934, 3.871, 18.751], [2.617, 4.574, 15.364], [10.24, 5.844, 11.777], [0.873, 4.029, 16.384], [2.296, 8.949, 18.152], [7.296, 9.758, 9.083], [1.813, 10.126, 11.349], [3.178, 0.984, 17.542], [2.202, 5.749, 17.944], [5.044, 9.718, 16.624], [10.212, 5.998, 16.763], [7.276, 2.113, 13.897], [9.434, 6.095, 14.867], [9.806, 2.049, 14.101], [3.741, 6.095, 15.324], [8.506, 1.773, 16.174], [6.704, 3.955, 15.26], [5.042, 5.99, 16.682], [7.32, 0.038, 15.883]]}, "run_times": ["melt and quench of 2 cells with the learned potential PET-MAD, 64 runs (162 atoms): 2,129 to 5,358 s each on 4 vCPUs (AMD EPYC, Intel Xeon).", "r²SCAN relaxation, 128 runs (162 atoms): 332 to 5,263 s each on 16 vCPUs (AMD EPYC, Intel Xeon).", "HSE06 single point, 4 runs (162 atoms): 456 to 1,578 s each on 16 vCPUs (AMD EPYC, Intel Xeon)."]}